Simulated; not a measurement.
{"series": "Knocking atoms off bare α-Al₂O₃(0001), then modified (O replaced by 2 Cl: 7 in the cell, or 5.1 per nm²), along the normal", "what_changes": "the kicked atoms", "about": "These values are gathered from the members' own records, and the series may have further members that aren't given here. A pair of members is compared in the methods that have both. The methods disagree on it if two put it in opposite orders, each by more than any stated margin, and it's otherwise too close to tell if one is within that margin. Signs are counted likewise. A percentage is null where the mean size is within the margin. Agreement between methods doesn't show that they're right.", "quantities": [{"quantity": "the least kick that takes it off, in eV", "methods_and_checks": ["Molecular dynamics in r²SCAN in VASP, on few k-points, with each threshold found to within 3%. Where surfaces are compared, each has one site, chosen for its few bonds to the host, and beside a foreign atom if any is. It needn't be the easiest site. A group's atoms all get the same velocity, and the threshold for a recoil of just one of them could be quite different. A sample was searched again in other functionals. Three thresholds in r²SCAN were checked against electron-beam damage. A threshold's largest part is the energy to free an atom, which was checked by 24 elements' cohesive energies, without zero-point or spin–orbit terms. In r²SCAN those are a mean of 0.36 eV (6%) off, and the differences between elements 0.51 eV (25%), of which 94% have the right sign. The three thresholds meet the marks that were set beforehand, and those differences miss theirs, of 20%. Neither check has a surface of this sort, so it's unchecked."], "members": [{"member": "AlCl from atom 127, with 5 bonds to Al, Cl and O", "note": "AlCl₃ leaves. Its own record lists doubts.", "r²SCAN": 9.71}, {"member": "AlCl₂ from atom 111, with 2 bonds to Cl", "note": "AlCl₃ leaves. Its own record lists doubts.", "r²SCAN": 4.14}]}, {"quantity": "the frozen removal energy, in eV", "methods_and_checks": ["In VASP, on few k-points. The energy to take the kicked atoms far away with every atom frozen, theirs and the slab's, as single points on the r²SCAN structure. The slab and the free atoms are each neutral, and each the lowest that a few starting spins led to. The other methods start from r²SCAN's electronic states, and only rVV10 has long-range dispersion. Nothing relaxes, so it's more than a desorption energy. It can't be measured."], "members": [{"member": "AlCl from atom 127, with 5 bonds to Al, Cl and O", "note": "Its own record lists doubts.", "r²SCAN": 10.61, "r²SCAN+rVV10": 10.92, "PBEsol": 10.11, "RPBE": 8.7, "HSE06": 10.63}, {"member": "AlCl₂ from atom 111, with 2 bonds to Cl", "note": "Its own record lists doubts.", "r²SCAN": 5.38, "r²SCAN+rVV10": 5.61, "PBEsol": 5.22, "RPBE": 4.51, "HSE06": 5.39}], "agreement": {"margin": 0.1, "all methods": {"on_each_member's_sign": {"agree": 2, "disagree": 0}, "on_each_pair's_order": {"agree": 1, "disagree": 0}}, "r²SCAN+rVV10 against r²SCAN": {"on_each_member's_sign": {"agree": 2, "disagree": 0}, "on_each_pair's_order": {"agree": 1, "disagree": 0}, "mean_difference": 0.27, "mean_absolute_difference_as_percent_of_the_mean_size": 3.4, "mean_absolute_difference_in_changes_between_members_as_percent_of_their_mean_size": 1.5}, "PBEsol against r²SCAN": {"on_each_member's_sign": {"agree": 2, "disagree": 0}, "on_each_pair's_order": {"agree": 1, "disagree": 0}, "mean_difference": -0.33, "mean_absolute_difference_as_percent_of_the_mean_size": 4.1, "mean_absolute_difference_in_changes_between_members_as_percent_of_their_mean_size": 6.5}, "RPBE against r²SCAN": {"on_each_member's_sign": {"agree": 2, "disagree": 0}, "on_each_pair's_order": {"agree": 1, "disagree": 0}, "mean_difference": -1.39, "mean_absolute_difference_as_percent_of_the_mean_size": 17.4, "mean_absolute_difference_in_changes_between_members_as_percent_of_their_mean_size": 19.9}, "HSE06 against r²SCAN": {"on_each_member's_sign": {"agree": 2, "disagree": 0}, "on_each_pair's_order": {"agree": 1, "disagree": 0}, "mean_difference": 0.015, "mean_absolute_difference_as_percent_of_the_mean_size": 0.2, "mean_absolute_difference_in_changes_between_members_as_percent_of_their_mean_size": 0.2}}}]}